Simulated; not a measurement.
{"series": "Core levels after adsorption of CO on bare Al₂O₃", "what_changes": "its form and face", "about": "These values are gathered from the members' own records, and the series may have further members that aren't given here. A pair of members is compared in the methods that have both. The methods disagree on it if two put it in opposite orders, each by more than any stated margin, and it's otherwise too close to tell if one is within that margin. Signs are counted likewise. A percentage is null where the mean size is within the margin. Agreement between methods doesn't show that they're right.", "quantities": [{"quantity": "shift from the substrate's own line, of a surface atom that the species has changed, in eV", "methods_and_checks": ["Plane-wave PAW DFT in VASP 6.6.1, as the difference of total energies with and without a core hole, corrected on a surface for the hole's periodic images. Each functional takes the same structure, which r²SCAN+rVV10 in our DFT code relaxed, mostly from a learned potential's proposal. Each element's binding energies are tied to one measured line, so the functionals' agreement on their size shows little, and it's their changes between members that test them. The runs have a frozen core, and on our test molecules r²SCAN's 2p shifts of Al, Si, P and S were on average 6 to 7% larger than all-electron PySCF's, by up to 0.6 eV, and some metals' were off by as large a share or more. A small shift whose initial- and final-state parts nearly cancel can be off by a larger one. A member with unlike atoms of an element gives the sort that its note names. Unless the quantity names an element, that atom can be of another element from one member to the next, as the one that binds comes first. Outside metals each face has its own zero, its vacuum level, so a change of binding energy between faces includes that of their potentials, and spectra wouldn't show it as it stands. Members can differ in their site and coverage, and their own records have the known errors."], "members": [{"member": "bare α-Al₂O₃(0001)", "note": "2p3/2 of surface Al bonded to 3 O, and to C of the species", "r²SCAN": 0.11, "HSE06": 0.18, "PBEsol": 0.19}, {"member": "bare amorphous Al₂O₃", "note": "2p3/2 of surface Al bonded to 3 O, and to C of the species", "r²SCAN": -0.24, "HSE06": -0.21, "PBEsol": -0.18}], "agreement": {"margin": 0.1, "all methods": {"on_each_member's_sign": {"agree": 2, "disagree": 0}, "on_each_pair's_order": {"agree": 1, "disagree": 0}}, "HSE06 against r²SCAN": {"on_each_member's_sign": {"agree": 2, "disagree": 0}, "on_each_pair's_order": {"agree": 1, "disagree": 0}, "mean_difference": 0.05, "mean_absolute_difference_as_percent_of_the_mean_size": 28.6, "mean_absolute_difference_in_changes_between_members_as_percent_of_their_mean_size": 11.4}, "PBEsol against r²SCAN": {"on_each_member's_sign": {"agree": 2, "disagree": 0}, "on_each_pair's_order": {"agree": 1, "disagree": 0}, "mean_difference": 0.07, "mean_absolute_difference_as_percent_of_the_mean_size": 40.0, "mean_absolute_difference_in_changes_between_members_as_percent_of_their_mean_size": 5.7}}}]}